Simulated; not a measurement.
{"property": "formation energy of a vacancy, by several methods", "host": "ZrO2", "host_structure": "monoclinic", "defect": "neutral vacancy of O, on that one of its 2 unlike sites whose bonds in r²SCAN's perfect crystal are about Zr 2.05, Zr 2.07, Zr 2.16 Å", "charge": 0, "unpaired_electrons": 0, "definition": "The energy to take one atom of O out of the crystal and into half a free O₂ molecule in its triplet, which each method calculates in a box of 11 Å at Γ, with no empirical correction. The vacancy was relaxed from one slightly shaken start, and no other form or spin was sought. The neutral state needn't be the stable one.", "in_every_method": "The structures are r²SCAN's, in fixed supercells on the host's r²SCAN lattice, and the other methods' values are at those. A method shares the doubts of those that it builds on. There is no zero-point, thermal or spin–orbit term, and the two functionals have no added dispersion term. The values are for supercells with no spin polarisation, and a state with opposite moments on two parts of the defect can be lower.", "check_against_measurements": "The measured energies are few and unsure, and were converted to these references. Those of O vacancies are in MgO, SrO, BaO, Cu₂O and ThO₂, where ThO₂'s is of an ionised vacancy, and the methods agree far better with each other than with MgO's, BaO's and ThO₂'s. Those of F centres are in CsCl, CsBr and CsI.", "methods": [{"method": "r²SCAN", "program": "dft", "how": "Plane-wave PAW DFT at 520 eV, in 240 sites. The structures were relaxed with Γ alone, and the value is from single points with one mean-value k-point.", "known_error": "It missed 5 measured O vacancies by 0.98 eV on average (at worst 1.89 too low), and 3 F centres by 0.27.", "formation_energy_eV": 6.55}, {"method": "HSE06", "program": "dft", "how": "r²SCAN's value, plus the change from r²SCAN to HSE06 in self-consistent single points, in 96 sites at 520 eV with 2×2×2 k-points.", "known_error": "It missed 5 measured O vacancies by 1.25 eV on average (at worst 2.31 too low), and 3 F centres by 0.53.", "formation_energy_eV": 6.34}, {"method": "RPA+ on r²SCAN's orbitals", "program": "dft", "how": "r²SCAN's value, plus the change from r²SCAN to exact exchange with random-phase correlation and a local short-range correction, evaluated once on r²SCAN's orbitals. That is for the whole cell of 96 sites at 500 eV, without the cores' correlation, at the one k-point (½, ½, 0).", "known_error": "It missed 5 measured O vacancies by 0.90 eV on average (at worst 1.82 too low), and 3 F centres by 0.13.", "formation_energy_eV": 6.55, "each_run_with_its_scf": ["29.2 minutes on 32 vCPUs, with 25 GiB", "28.3 minutes on 32 vCPUs, with 25 GiB", "0.5 minutes on 32 vCPUs, with 3 GiB"]}, {"method": "RPA+ on HSE06's orbitals", "program": "dft", "how": "HSE06's value, plus the change from HSE06 to exact exchange with random-phase correlation and a local short-range correction, evaluated once on HSE06's orbitals. That is for the whole cell of 96 sites at 500 eV, without the cores' correlation, at the one k-point (½, ½, 0).", "known_error": "It missed 5 measured O vacancies by 0.86 eV on average (at worst 1.76 too low), and 3 F centres by 0.12.", "formation_energy_eV": 6.63, "each_run_with_its_scf": ["35.9 minutes on 32 vCPUs, with 37 GiB", "34.9 minutes on 32 vCPUs, with 37 GiB", "1.1 minutes on 32 vCPUs, with 3 GiB"]}, {"method": "CCSD(T) embedded in RPA+", "program": "dft", "how": "The value in RPA+ on HSE06's orbitals, plus the change when coupled cluster with singles, doubles and perturbative triples replaces it for 56 electrons on and around 4 O and 3 Zr in the perfect crystal, and for the same region with its defect, in the same cell and at the same k-point. It keeps about 8 to 11 virtual natural orbitals for each occupied one, with an MP2 correction for more. The rest of the crystal stays in RPA+. The molecule is wholly in CCSD(T).", "known_error": "It missed 5 measured O vacancies by 0.84 eV on average (at worst 1.71 too low), and 3 F centres by 0.05. More virtual orbitals raised MgO's by 0.03 eV, but a Schottky pair's in NaCl by 0.27. No larger region was tried, and it could move a value by tenths of an eV.", "formation_energy_eV": 6.9, "each_run_with_its_scf_and_rpa": ["72.7 minutes on 32 vCPUs, with 37 GiB", "66.5 minutes on 32 vCPUs, with 37 GiB", "1.1 minutes on 32 vCPUs, with 3 GiB", "3.3 minutes on 32 vCPUs, with 8 GiB"]}], "warnings_in_those_runs": {"correlation_precision": "With these settings, the correlated method runs partly below double precision."}, "structures": {"about": "r²SCAN's places in the smaller cell, in Å, of the atoms near the change, in the perfect crystal and then with each defect. A star marks CCSD(T)'s region.", "unit_cell_ang": [[5.154, 0.0, 0.0], [0.0, 5.226, 0.0], [-0.872, 0.0, 5.259]], "supercell_ang": [[-1.744, 0.0, 10.518], [9.436, 0.0, 5.259], [-0.872, 10.451, 5.259]], "atoms": ["O* 0.00 0.00 0.00 → absent", "Zr* -1.19 1.52 0.71 → -1.17 1.49 0.68", "Zr* 1.73 -1.09 0.29 → 1.73 -1.08 0.28", "Zr* -0.75 -0.65 -1.92 → -0.74 -0.66 -1.94", "O* -2.33 0.47 -0.93 → -2.25 0.47 -0.92", "O* 0.98 -1.75 -1.63 → 0.97 -1.71 -1.60", "O* -0.44 0.87 2.63 → -0.39 0.81 2.55", "O 0.54 2.61 1.00 → 0.57 2.56 0.95", "O 0.44 0.87 -2.63 → 0.42 0.87 -2.62", "O 0.54 -2.61 1.00 → 0.52 -2.57 1.01", "O 2.39 0.40 1.70 → 2.39 0.40 1.69", "O -1.85 -2.22 -0.70 → -1.86 -2.23 -0.70", "O 2.83 0.47 -0.93 → 2.82 0.47 -0.93", "O -2.76 0.40 1.70 → -2.75 0.39 1.68"]}, "run_times": ["r²SCAN relaxation of the crystal, in the DFT code (12 atoms): 27 s on 16 vCPUs (AMD EPYC).", "r²SCAN relaxation, in the DFT code, 3 runs (2 to 239 atoms): 8 to 50 s each on 16 vCPUs (AMD EPYC).", "r²SCAN single point, in the DFT code, 5 runs (2 to 240 atoms): 11 to 58 s each on 16 vCPUs (AMD EPYC).", "HSE06 single point, in the DFT code, 3 runs (2 to 96 atoms): 15 to 177 s each on 16 vCPUs (AMD EPYC).", "RPA+ single point on r²SCAN's orbitals, in the DFT code, 2 runs (95 to 96 atoms): 1,702 to 1,757 s each on 32 vCPUs (AMD EPYC).", "RPA+ single point, in the DFT code, 2 runs (2 atoms): 34 to 67 s each on 32 vCPUs (Intel Xeon).", "RPA+ single point on HSE06's orbitals, in the DFT code, 2 runs (95 to 96 atoms): 2,096 to 2,154 s each on 32 vCPUs (AMD EPYC).", "CCSD(T) within RPA+ single point on HSE06's orbitals, in the DFT code, 2 runs (95 to 96 atoms): 3,991 to 4,361 s each on 32 vCPUs (AMD EPYC).", "CCSD(T) within RPA+ single point, in the DFT code (2 atoms): 201 s on 32 vCPUs (Intel Xeon)."]}